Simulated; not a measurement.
{"formula": "MoTe2", "space_group": "P-6m2", "property": "second-order optical susceptibility", "method": {"name": "r²SCAN perturbation theory to third order, for the electrons at low frequency with the ions held, on the structure from r²SCAN+rVV10", "program": "The DFT code, with our own scripts for the figures over directions", "known_error": "In our tests on CdTe, ZnGeP₂, GaAs and ZnO, whose gaps in r²SCAN are under 1.5 eV, the largest entries were 1.2, 1.2, 1.35 and 3.2 times those measured with infrared light (ZnO's by Zu et al., arXiv:2304.14532), and a smaller entry was far rougher."}, "notes": ["The response has local fields but no excitons, and keeps r²SCAN's own gap, which is about 1.1 eV on its k-mesh, though a mesh can miss the band edges.", "d is half of χ⁽²⁾, in Voigt's notation with x along a and z along c. Symmetry, and Kleinman's at low frequency, gives the entries that aren't listed, and all change sign in the inverted crystal.", "A powder's d is Kurtz and Perry's root mean square over orientations, which ignores phase matching. The largest d is a size, without its sign.", "A direction in square brackets is a lattice vector's.", "The values leave out spin–orbit coupling.", "The remaining notes are on the crystal's structure and ground state.", "Without spin–orbit coupling, a narrow gap in r²SCAN+rVV10 of a compound of Sb, Te, Hg or Tl can be too wide as well as too narrow."], "values": {"powder_d_pm_per_V": 5.83, "largest_d_with_pump_and_harmonic_polarised_alike_pm_per_V": 8.44, "light_polarised_for_that_d": "along [1 −1 0]", "d_pm_per_V": {"d22": -8.44}, "refractive_indices_for_light_polarised": {"across c": 4.325, "along c": 2.85}, "miller_ratio_pm_per_V": 0.002}, "measured": ["Measured on MoTe2 (2H, P63/mmc): refractive index 4.84 (at 1550 nm, in the basal plane, spectroscopic ellipsometry).", "Measured on MoTe2 (2H, P63/mmc): refractive index 3.3 (at 1550 nm, along c, spectroscopic ellipsometry)."], "structure": {"cell": {"a": 3.547, "c": 28.715}, "sites": [["Mo", "1a", 0, 0, 0], ["Mo", "1d", "1/3", "2/3", 0.5], ["Mo", "2g", 0, 0, 0.2523], ["Te", "2g", 0, 0, 0.4376], ["Te", "2h", "1/3", "2/3", 0.0624], ["Te", "2i", "2/3", "1/3", 0.1899], ["Te", "2i", "2/3", "1/3", 0.3147]], "relaxed_in": "r²SCAN+rVV10", "starting_structure": "a calculated one from the Open Quantum Materials Database"}, "ground_state": {"method": "r²SCAN+rVV10", "program": "dft", "energy_above_hull_meV_per_atom": 8, "magnetic_order": "none"}, "notes_on_the_results": {"notes": ["Miller's ratio is the powder's d over the cube of the mean linear susceptibility. The run bounds its own numerical error at 0.12 pm/V in an entry of d.", "The remaining notes are on the crystal's structure and ground state.", "The crystal lies 8 meV per atom above another structure of this formula, a measured one (COD 9009147) in space group P6_3/mmc."]}, "run_times": {"this_property": ["r²SCAN DFPT Raman tensors and χ⁽²⁾ with their ground state (12 atoms, 49 k-points, 392-point k-mesh for the density and further k-points of its own for the field's response): 4.2 min on 16 vCPUs (AMD EPYC)."]}}